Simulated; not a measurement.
{"formula": "SrCrF4", "space_group": "I4/mcm", "property": "surface energy and band edges", "of": {"face": "(1 0 1)", "terminations": ["F, with Cr at 0.25 Å beneath it as cut", "F, with Sr at 0.26 Å beneath it as cut"]}, "method": {"name": "r²SCAN+U (U = 1 eV on Cr) on a slab, with HSE06 for the band edges that are marked so", "program": "dft", "known_error": "Magnets with a gap are untested, and on ten faces of other crystals ionisation energies were on average 0.8 eV too low in r²SCAN and 0.4 eV off in HSE06, and up to 1.7 and 1.1 too low. No slab in those tests had a U."}, "notes": ["The slab was started in the crystal's magnetic order, and no other was tried at the face.", "The band edges are the crystal's own, and leave out the face's states in the gap, which either side may hold.", "The moments are sizes, for each element's outermost atoms, however deep those lie. Each is within a sphere whose radius is about 0.4 of its atom's shortest bond, so a change in that bond at the face changes the value by that alone.", "The cut breaks 11.5 Sr–F (2.49 Å) and 2.9 Cr–F (1.97 Å) bonds per nm², for the two new faces together.", "The slab's two sides differ, so its energy and stress are their means, and any pair of numbers is in the order of the terminations.", "The slab is bare and stoichiometric. A learned potential (PET-OMat) chose its cut and starting positions, from which r²SCAN+U relaxed it, with its middle held. A reconstruction may have been missed.", "The remaining notes are on the crystal's structure and ground state.", "In our tests on five chlorides and bromides, the gap in r²SCAN with a U was up to 1.5 eV too narrow. We have tested no fluoride, whose gap may be several eV too narrow.", "r²SCAN+U can choose the wrong magnetic order, or give one to a crystal that really has none."], "caution": "Some of these results are doubtful; see the notes after them.", "structure": {"cell": {"a": 5.688, "c": 10.876}, "sites": [["Sr", "4a", 0, 0, 0.25], ["Cr", "4d", 0, 0.5, 0], ["F", "16l", 0.176, 0.676, 0.126]], "relaxed_in": "r²SCAN+U (U = 1 eV on Cr)", "starting_structure": "a measured one from the Crystallography Open Database", "slab": {"atoms": 48, "thickness_A": 20.2, "surface_cell": {"a": 5.69, "b": 6.76, "gamma": 114.9}}}, "values": {"mean_surface_energy_J_per_m2": 0.67, "ionisation_energy_eV": [5.29, 3.8], "electron_affinity_eV": [2.08, 0.59], "ionisation_energy_hse06_eV": [6.08, 4.63], "electron_affinity_hse06_eV": [1.73, 0.28], "filled_surface_states_above_valence_top_eV": 0.25, "empty_surface_states_below_conduction_bottom_eV": 0.24, "mean_tensile_surface_stress_averaged_over_directions_N_per_m": 0.0, "outer_atoms_move_out_from_slab_middle_A": [{"F": -0.03}, {"F": -0.02}], "moment_within_spheres_of_topmost_atoms_μB": [{"Cr": 2.99}, {"Cr": 3.05}], "their_moment_within_spheres_in_the_crystal_μB": [{"Cr": 3.07}, {"Cr": 3.07}]}, "ground_state": {"method": "r²SCAN+U", "program": "dft", "energy_above_hull_meV_per_atom": 0, "magnetic_order": "ferromagnetic", "kind_of_order_is_decided_in_this_method": false}, "notes_on_the_results": {"notes": ["Relaxing forms new Cr–F bonds of 2.06 Å in place of severed ones.", "The lowest of the face's empty states lies only 0.83 eV under the lower of the two vacuum levels. If it's on that side, it may reach well outside the face.", "In HSE06 the crystal and the slab may have their open shells in different states, so its band edges are less sure.", "In the slab's middle, the orbitals that have a U started from the crystal's own filling. Near its faces they went on from a thinner slab's, which had started from that too. The free atoms were slightly shaken. Some or all of the outer Cr ions ended in another filling than the crystal's. The outer ions' other fillings weren't searched, and one may lie lower.", "The remaining notes are on the crystal's structure and ground state.", "Learned potentials relaxed some other structures of this formula and put them higher, and DFT didn't calculate them, so one may still be lower.", "The lowest calculated mixture of competing phases rests on the fitted energy of Cr, with which that metal's compounds are usually off by 0.1 eV for each of its atoms, and seldom by over 0.3. Alloys and other metal-rich compounds of Cr are left out in r²SCAN+U, and one of them might lower the mixture.", "The magnetic order is undecided, since the lowest states are too close to rank with confidence.", "The gap depends on the order: in r²SCAN+U and on the same k-points, another state, with opposed spins and no net moment, has a gap that is 0.18 eV wider."]}, "run_times": {"this_property": ["The learned potential PET-OMat, first guess at the structure, which DFT may not use (12 atoms): 9 s on 4 vCPUs (AMD EPYC).", "The learned potential PET-OMat, screening and relaxations of candidate slabs, 3 runs (at most 96 atoms): from 34 s (1 face) to 5.7 min (12 faces) on 16 vCPUs (AMD EPYC), summing to 7.8 min.", "r²SCAN+U relaxation in a fixed cell, 9 runs (spin-polarised): from 15 s (12 atoms, 60 k-points, 4 steps) to 2.0 min (72 atoms, 6 k-points, cell with vacuum, 6 steps) on 16 vCPUs (AMD EPYC), summing to 7.7 min.", "r²SCAN+U single point, 3 runs (12 atoms, spin-polarised): from 16 s (60 k-points) to 31 s (72 k-points) on 4 vCPUs (AMD EPYC), summing to 64 s.", "r²SCAN+U single point, 10 runs (spin-polarised, cell with vacuum): from 20 s (36 atoms, 6 k-points) to 89 s (72 atoms, 8 k-points) on 16 vCPUs (AMD EPYC), summing to 6.7 min.", "r²SCAN+U single point with band energies, 3 runs (spin-polarised, cell with vacuum): from 2.2 min (48 atoms, 12 k-points, bands at 29 k-points) to 4.0 min (72 atoms, 8 k-points, bands at 22 k-points) on 16 vCPUs (AMD EPYC), summing to 8.4 min.", "r²SCAN+U single point with band energies, 2 runs (12 atoms, bands at 1 k-point, spin-polarised): 10 s (32 k-points) and 12 s (75 k-points) on 4 vCPUs (AMD EPYC).", "HSE06 single point (12 atoms, 32 k-points, spin-polarised): 15 s on 16 vCPUs (AMD EPYC).", "HSE06 single point, 3 runs (spin-polarised, cell with vacuum): from 9.9 min (24 atoms, 9 k-points) to 42 min (48 atoms, 6 k-points) on 16 vCPUs (AMD EPYC), summing to 71 min.", "Together these used 27 vCPU-hours.", "These runs were for 3 cuts of its faces together."]}}